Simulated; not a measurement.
{"formula": "C8H18N2O12Se2V2", "space_group": "P-1", "property": "relaxed structure and formation energy", "method": {"name": "r²SCAN+U+rVV10 (U = 1 eV on V)", "program": "dft", "known_error": "On molecular and organic crystals with hydrogen in our tests, none with a Hubbard U, it put 14 formation energies 0.1 eV per atom below their measured enthalpies, and made volumes 5% too small, on average. Its competing phases and elements may have used any of our builds. Put on one zero, their energies agreed within 0.13 meV per atom in nine of ten, but about one magnetic run in fifty ended in another state."}, "notes": ["A learned potential took the relaxation's first steps, and DFT finished it. No distortion of lower symmetry was looked for, except any that an order of spins or orbitals brings, so the crystal may be unstable against one.", "The hull is built from a list of measured and predicted phases of these elements, in the same method. Most of those were relaxed by a learned potential and then loosely by DFT, which in a few left the potential's cell as it was.", "The energies of the metals with a U, and of O₂, F₂ and Cl₂, each have a shift that is fitted to measured formation enthalpies.", "The formation energy leaves out zero-point energy, which matters with so much hydrogen, and in our tests those of compounds rich in N–H bonds lay 0.06 to 0.19 eV per atom below their measured enthalpies.", "An organic compound can lie far above the hull and still keep, since its bonds change only over high barriers.", "The groups are judged by their atoms' distances, and leave out bonds to metals.", "A label such as H1 counts that element's sites, in the structure's order.", "Our list of phases has no other structure of this formula, so none was compared.", "In our tests on six oxides and oxyhalides of Ti or V with one d electron, the gap in r²SCAN with a U was 0.1 to 0.7 eV too narrow in three, but about 0.8 too wide in the three whose measured gaps are only 0.1 to 0.2 eV.", "r²SCAN+U+rVV10 can choose the wrong magnetic order, or give one to a crystal that really has none.", "A U can give moments to a compound with one d electron that really has none, as it does the metal SrVO₃, and VO₂, whose ions really pair."], "caution": "Some of these results are doubtful; see the notes after them.", "values": {"formation_energy_eV_per_atom": -0.764, "energy_above_hull_meV_per_atom": 220, "band_gap_eV": 2.45, "gap_is_direct": false, "least_direct_gap_eV": 2.46, "density_g_per_cm3": 2.26, "volume_Å3_per_atom": 9.9, "magnetic_order": "antiferromagnetic", "kind_of_order_is_decided_in_this_method": true, "net_moment_μB_per_formula_unit": 0.0, "covalent_groups_of_non_metals_per_formula_unit": {"C6H18N2": 1, "C2O4": 1, "SeO3": 2}, "dimensions_of_bonding": 2, "is_polar": false, "nearest_neighbours_Å": {"N–H": 1.05, "H–C": 1.09, "C–O": 1.25, "V–O": 1.61, "H–O": 1.65, "O–Se": 1.69}, "neighbours": {"N": "1 H at 1.05 Å and 3 C at 1.49 Å", "H1, H3, H4, H5, H6, H7, H8 and H9": "1 C at 1.09 Å", "H2": "1 N at 1.05 Å, facing 1 O at 1.65 Å (N–H···O 171°)", "V": "6 O (1 at 1.61 and 5 at 1.97 to 2.26 Å) [VO₆ octahedron, uneven bonds, angles 76 to 104°]", "C1": "2 O at 1.25 and 1.26 Å (126° apart) and 1 C at 1.54 Å", "C2": "2 H at 1.09 Å (110° apart), 1 N at 1.49 Å and 1 C at 1.52 Å (N–C–C 110°)", "C3 and C4": "3 H at 1.09 Å and 1 N at 1.49 Å", "O1 and O3": "1 C at 1.25 to 1.26 Å and 1 V at 2.06 to 2.26 Å (C–O–V 112 to 119°)", "O2": "1 H at 1.65 Å (bonded to another atom), 1 Se at 1.71 Å and 1 V at 2.02 Å (Se–O–V 125°)", "O4 and O6": "1 Se at 1.69 to 1.71 Å and 1 V at 1.97 to 1.98 Å (Se–O–V 118 to 134°)", "O5": "1 V at 1.61 Å", "Se": "3 O (1 at 1.69 and 2 at 1.71 Å) [SeO₃ trigonal pyramid]"}, "lowest_mixture_of_other_formulas": [{"formula": "(NH4)4(CO3)(HCO3)2·H2O", "space_group": "Fmm2", "share_of_atoms": 0.42, "formation_energy_eV_per_atom": -0.93, "structure_is_from": "the Materials Project"}, {"formula": "V(OH)3", "space_group": "R-3", "share_of_atoms": 0.318, "formation_energy_eV_per_atom": -1.631, "structure_is_by_analogy": true}, {"formula": "C", "share_of_atoms": 0.148}, {"formula": "H2O", "space_group": "R-3", "share_of_atoms": 0.068, "formation_energy_eV_per_atom": -1.085, "structure_is_from": "the Materials Project"}, {"formula": "Se", "share_of_atoms": 0.045}], "energy_above_that_mixture_meV_per_atom": 220}, "measured": ["Measured at 100 K: a = 6.378 Å, b = 8.444 Å, c = 9.405 Å, α = 92.26°, β = 107.27° and γ = 107.84° (Koffer et al., Crystal Growth & Design, 2013; COD 4508306). The relaxed volume is 4.4% smaller. In the measured cell, the relaxed fractional coordinates put every atom but H within 0.21 Å of its measured place, and every H within 0.39 Å. A measured place of H is often rough, above all where it was found with X-rays, which hardly see H and put it too near the atom that it is bonded to.", "Measured: volume 10.36 Å³/atom (100 K, diffraction)."], "structure": {"cell": {"a": 6.26, "b": 8.303, "c": 9.215, "alpha": 91.53, "beta": 105.66, "gamma": 107.88}, "sites": [["N", "2i", 0.0326, 0.0472, 0.2085], ["H", "2i", 0.0355, 0.8412, 0.0723], ["H", "2i", 0.0328, 0.1726, 0.1947], ["H", "2i", 0.18, 0.1783, 0.7375], ["H", "2i", 0.2264, 0.9854, 0.6808], ["H", "2i", 0.2622, 0.0388, 0.0827], ["H", "2i", 0.1932, 0.1217, 0.4414], ["H", "2i", 0.2373, 0.9365, 0.3684], ["H", "2i", 0.3356, 0.074, 0.8744], ["H", "2i", 0.3918, 0.1458, 0.331], ["V", "2i", 0.2496, 0.604, 0.8093], ["C", "2i", 0.0537, 0.5926, 0.4863], ["C", "2i", 0.0763, 0.9789, 0.0715], ["C", "2i", 0.1953, 0.0562, 0.7696], ["C", "2i", 0.2296, 0.0635, 0.3474], ["O", "2i", -0.0039, 0.6279, 0.3539], ["O", "2i", 0.0671, 0.3777, 0.1979], ["O", "2i", 0.1925, 0.6943, 0.6011], ["O", "2i", 0.227, 0.4454, 0.9648], ["O", "2i", 0.3979, 0.785, 0.9093], ["O", "2i", 0.4883, 0.5283, 0.7533], ["Se", "2i", 0.2823, 0.5289, 0.1482]], "relaxed_in": "r²SCAN+U+rVV10 (U = 1 eV on V)", "before_relaxation": {"source": "a measured one from the Crystallography Open Database", "space_group": "P-1", "cell": {"a": 6.378, "b": 8.444, "c": 9.405, "alpha": 92.26, "beta": 107.27, "gamma": 107.84}, "sites": [["N", "2i", 0.0558, 0.0503, 0.2111], ["H", "2i", 0.0507, 0.8621, 0.0691], ["H", "2i", 0.0535, 0.1614, 0.2015], ["H", "2i", 0.1624, 0.1605, 0.7469], ["H", "2i", 0.1777, 0.9914, 0.6805], ["H", "2i", 0.2435, 0.035, 0.0726], ["H", "2i", 0.246, 0.1145, 0.4345], ["H", "2i", 0.2642, 0.9474, 0.3602], ["H", "2i", 0.2947, 0.0579, 0.8534], ["H", "2i", 0.4028, 0.1248, 0.3291], ["V", "2i", 0.2373, 0.6028, 0.8126], ["C", "2i", 0.052, 0.593, 0.4892], ["C", "2i", 0.0843, 0.9822, 0.07], ["C", "2i", 0.1679, 0.0499, 0.7654], ["C", "2i", 0.26, 0.0601, 0.3464], ["O", "2i", 0.002, 0.6263, 0.3569], ["O", "2i", 0.0773, 0.3773, 0.1971], ["O", "2i", 0.1806, 0.6957, 0.6079], ["O", "2i", 0.2178, 0.4445, 0.9633], ["O", "2i", 0.3866, 0.7814, 0.9182], ["O", "2i", 0.4836, 0.5379, 0.7606], ["Se", "2i", 0.2892, 0.5232, 0.1489]]}}, "notes_on_the_results": {"notes": ["Through its 6 O, V shares corners with 3 Se. Through its 3 O, Se shares corners with 3 V. That count leaves out N and C.", "The strongest bonds, judged by their lengths, form layers and separate C₆H₁₈N₂ groups, and the shortest contact between those is H–O at 1.65 Å. Between atoms other than H it is N–O at 2.69 Å.", "The formation energy is relative to N₂ molecules, H₂ molecules, V's fitted energy, graphite, O₂'s fitted energy and trigonal Se.", "Occupations of the d shells' natural orbitals, out of 1 for each spin, with U = 1 eV on V: V, majority 0.98, 0.37, 0.29 × 2, 0.23 and minority 0.32, 0.23, 0.22 × 2, 0.08.", "The electrons with a U may settle in several states, and this is the lowest that a search found in this cell.", "The band gap is indirect, from the zone-boundary point k = (0.5, 0, 0) to Γ. The least direct gap lies at the zone-boundary point k = (0.5, −0.5, 0). Here k is in the reciprocal axes of the conventional cell."]}, "run_times": {"relaxation_and_ground_state": ["The learned potential PET-OMat, first guess at the structure, which DFT may not use (44 atoms): 19 s on 4 vCPUs (Intel Xeon).", "r²SCAN+U+rVV10 single point, 26 runs: from 9 s (44 atoms, 24 k-points, light settings) to 42 s (88 atoms, 12 k-points, spin-polarised, light settings) on 16 vCPUs, summing to 8.2 min.", "r²SCAN+U+rVV10 search for the lowest filling of the orbitals, 2 runs (44 atoms, 8 k-points, spin-polarised, light settings): 19 to 34 s each on 16 vCPUs (AMD EPYC).", "r²SCAN+U+rVV10 relaxation, 3 runs (44 atoms, spin-polarised): from 53 s (96 k-points, 2 steps) to 98 s (96 k-points, 3 steps) on 16 vCPUs (AMD EPYC), summing to 3.8 min.", "r²SCAN+U+rVV10 single point with band energies, 2 runs (44 atoms, 96 k-points, spin-polarised): 2.0 min (bands at 68 k-points) and 2.3 min (bands at 117 k-points) on 16 vCPUs (AMD EPYC).", "Together these used 4.6 vCPU-hours."]}}